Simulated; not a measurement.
{"formula": "Li3AuSe2", "space_group": "Ibam", "property": "Bader charges", "method": {"name": "r²SCAN, with Bader's analysis of the density", "program": "our DFT code", "known_error": "In our tests on over 100 crystals, our DFT code's and VASP's mean charges of an element differed by 0.01 e in the median, and by about 0.3 e at most, in perchlorates, where our DFT code's match a calculation with all the electrons."}, "notes": ["A Bader charge is not an oxidation state: in a salt it's usually smaller, and in an alloy it also counts how the atoms share the space.", "Our own script averages the atoms' charges, and gives any maximum of the density on a bond between two like atoms of a non-metal or metalloid to those atoms.", "The values leave out spin–orbit coupling.", "The remaining notes are on the crystal's structure and ground state.", "The gap in r²SCAN is typically 20 to 30% too narrow, by our tests.", "With spin–orbit coupling a gap in r²SCAN is usually too narrow, so it needn't be nearer the real one than the gap without."], "caution": "The crystal's structure or ground state is in some doubt; see the notes after the results.", "values": {"mean_charges_e": {"Li": 0.89, "Au": -0.19, "Se": -1.24}, "mean_basin_volumes_Å3": {"Li": 3.8, "Au": 29.7, "Se": 38.0}}, "structure": {"cell": {"a": 6.087, "b": 11.684, "c": 6.59}, "sites": [["Li", "4a", 0, 0, 0.25], ["Li", "8g", 0, 0.2786, 0.25], ["Au", "4d", 0.5, 0, 0], ["Se", "8j", 0.2046, 0.141, 0]], "relaxed_in": "r²SCAN", "starting_structure": "a calculated one, made by putting other elements into a structure from the Materials Project or the Crystallography Open Database and relaxing it with the learned potential PET-OMat"}, "ground_state": {"method": "r²SCAN", "program": "our DFT code", "energy_above_hull_meV_per_atom": 2, "magnetic_order": "none"}, "notes_on_the_results": {"notes": ["The remaining notes are on the crystal's structure and ground state.", "Learned potentials relaxed some other structures of this formula and put them higher, and DFT didn't calculate them, so one may still be lower."]}, "run_times": {"this_property": ["Our DFT code, r²SCAN single point with Bader charges (12 atoms, 180 k-points): 14 s on 4 vCPUs (Intel Xeon)."]}}